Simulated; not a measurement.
{"formula": "Ag3In", "space_group": "Pmmn", "property": "relaxed structure and formation energy", "method": {"name": "r²SCAN", "program": "dft", "known_error": "On alloys and other crystals with few anions or none in our tests, it missed measured formation enthalpies by 0.05 eV per atom and volumes by 1.5% on average. Its competing phases and elements may have used any of our builds. Put on one zero, their energies agreed within 0.13 meV per atom in nine of ten, but about one magnetic run in fifty ended in another state."}, "notes": ["A learned potential took the relaxation's first steps, and DFT finished it. No distortion of lower symmetry was looked for, except any that an order of spins or orbitals brings, so the crystal may be unstable against one.", "The hull is built from a list of measured and predicted phases of these elements, in the same method. Most of those were relaxed by a learned potential and then loosely by DFT, which in a few left the potential's cell as it was.", "In our tests the cohesive energies of 22 transition metals missed by 0.4 eV per atom on average, and a compound carries its elements' errors in proportion.", "The states at the Fermi level are averaged over about 0.1 eV.", "A label such as Ag1 counts that element's sites, in the structure's order.", "The formation energy is relative to fcc Ag and tetragonal In."], "values": {"formation_energy_eV_per_atom": -0.056, "energy_above_hull_meV_per_atom": 0, "cohesive_energy_eV_per_atom": 2.81, "band_gap_eV": 0.0, "states_at_fermi_level_per_eV_per_atom": 0.3, "unenhanced_sommerfeld_coefficient_mJ_per_K2_per_mol_of_atoms": 0.72, "density_g_per_cm3": 9.93, "volume_Å3_per_atom": 18.33, "magnetic_order": "none", "dimensions_of_bonding": 3, "is_polar": false, "nearest_neighbours_Å": {"Ag–Ag": 2.93, "Ag–In": 2.94}, "neighbours": {"Ag1": "8 Ag (2 at 2.93, 4 at 2.95 and 2 at 2.98 Å) and 4 In (2 at 2.97 and 2 at 2.99 Å) [anticuboctahedron]", "Ag2": "8 Ag at 2.93 to 2.99 Å and 4 In (1 at 2.94, 2 at 2.95 and 1 at 2.98 Å) [anticuboctahedron]", "In": "12 Ag at 2.94 to 2.99 Å [anticuboctahedron]"}, "lowest_mixture_of_other_formulas": [{"formula": "Ag10In3", "space_group": "P6_3/m", "share_of_atoms": 0.956, "formation_energy_eV_per_atom": -0.051, "structure_is_by_analogy": true}, {"formula": "AgIn2", "space_group": "Fm-3m", "share_of_atoms": 0.044, "formation_energy_eV_per_atom": -0.066, "structure_is_by_analogy": true}], "energy_above_that_mixture_meV_per_atom": -4}, "measured": ["Measured on InAg3 (Pm-3m): volume 17.79 Å³/atom (diffraction)."], "structure": {"origin_choice": 2, "cell": {"a": 4.81, "b": 5.97, "c": 5.107}, "sites": [["Ag", "2a", 0.25, 0.25, 0.1719], ["Ag", "4e", 0.25, 0.0006, 0.6668], ["In", "2b", 0.25, 0.75, 0.1704]], "relaxed_in": "r²SCAN", "before_relaxation": {"source": "a calculated one from the Alexandria database", "space_group": "Pmmn", "origin_choice": 2, "cell": {"a": 4.851, "b": 5.892, "c": 5.311}, "sites": [["Ag", "2a", 0.25, 0.25, 0.1653], ["Ag", "4e", 0.25, 0.0012, 0.6607], ["In", "2b", 0.25, 0.75, 0.1656]]}}, "notes_on_the_results": {"notes": ["The AgIn₂ in the mixture lies 19 meV per atom below a measured form, which is in space group I4/mcm (COD 1509415).", "Another structure of this formula, a measured one (COD 1510013) in space group Pm-3m, lies 15 meV per atom above the crystal.", "The relaxed crystal is itself among the listed phases, one built by analogy with a form of Au₃In.", "No lower state came from starting with parallel spins."]}, "run_times": {"relaxation_and_ground_state": ["The learned potential PET-MAD, first guess at the structure, which DFT may not use (8 atoms): 14 s on 4 vCPUs (Intel Xeon).", "r²SCAN single point, 5 runs (8 atoms): from 6 s (240 k-points, light settings) to 24 s (240 k-points, spin-polarised, light settings) on 4 vCPUs (AMD EPYC), summing to 72 s.", "r²SCAN relaxation, 2 runs (8 atoms): 9 s (280 k-points, 5 steps) and 12 s (588 k-points, 6 steps) on 16 vCPUs (AMD EPYC).", "r²SCAN single point with band energies (8 atoms, 300 k-points, bands at 270 k-points): 6 s on 16 vCPUs (AMD EPYC).", "Together these used 13 vCPU-minutes."]}}